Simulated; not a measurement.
{"formula": "BaIr3Ga2", "space_group": "P6/mmm", "property": "relaxed structure and formation energy", "method": {"name": "r²SCAN", "program": "our DFT code", "known_error": "On alloys and other crystals with few anions or none in our tests, it missed measured formation enthalpies by 0.05 eV per atom and volumes by 1.5% on average. Its competing phases and elements may have used any of our builds. Put on one zero, their energies agreed within 0.13 meV per atom in nine of ten, but about one magnetic run in fifty ended in another state."}, "notes": ["A learned potential took the relaxation's first steps, and DFT finished it. No distortion of lower symmetry was looked for, except any that an order of spins or orbitals brings, so the crystal may be unstable against one.", "The values with spin–orbit coupling rest on a further run, with no atom moved. All the others leave it out. In our tests on six compounds, our DFT code and VASP differed by 0.01 eV per atom on average in the coupling's effect on the formation energy.", "The hull is built from a list of measured and predicted phases of these elements, in the same method. Most of those were relaxed by a learned potential and then loosely by DFT, which in a few left the potential's cell as it was.", "In our tests the cohesive energies of 22 transition metals missed by 0.4 eV per atom on average, and a compound carries its elements' errors in proportion.", "The states at the Fermi level are averaged over about 0.1 eV.", "The formation energy is relative to bcc Ba, fcc Ir and α-Ga.", "Our list of phases has no other structure of this formula, so none was compared."], "values": {"formation_energy_eV_per_atom": -0.492, "energy_above_hull_meV_per_atom": 47, "cohesive_energy_eV_per_atom": 5.34, "band_gap_eV": 0.0, "states_at_fermi_level_per_eV_per_atom": 0.5, "unenhanced_sommerfeld_coefficient_mJ_per_K2_per_mol_of_atoms": 1.18, "density_g_per_cm3": 12.86, "volume_Å3_per_atom": 18.36, "magnetic_order": "none", "formation_energy_with_spin_orbit_eV_per_atom": -0.47, "band_gap_with_spin_orbit_eV": 0.0, "states_at_fermi_level_with_spin_orbit_per_eV_per_atom": 0.58, "dimensions_of_bonding": 3, "is_polar": false, "nearest_neighbours_Å": {"Ir–Ga": 2.54, "Ba–Ga": 3.31}, "neighbours": {"Ba": "6 Ga at 3.31 Å, 12 Ir at 3.46 Å and 2 Ba at 3.86 Å", "Ir": "4 Ga at 2.54 Å, 4 Ir at 2.87 Å and 4 Ba at 3.46 Å", "Ga": "6 Ir at 2.54 Å, 3 Ba at 3.31 Å and 3 Ga at 3.31 Å"}, "lowest_mixture_of_other_formulas": [{"formula": "BaIr2Ga2", "space_group": "Fddd", "share_of_atoms": 0.833, "formation_energy_eV_per_atom": -0.648, "structure_is_from": "OQMD"}, {"formula": "Ir", "share_of_atoms": 0.167}], "energy_above_that_mixture_meV_per_atom": 47}, "structure": {"cell": {"a": 5.74, "c": 3.86}, "sites": [["Ba", "1a", 0, 0, 0], ["Ir", "3g", 0.5, 0, 0.5], ["Ga", "2c", "1/3", "2/3", 0]], "relaxed_in": "r²SCAN", "before_relaxation": {"source": "a calculated one from the Alexandria database", "space_group": "P6/mmm", "cell": {"a": 5.757, "c": 3.946}, "sites": [["Ba", "1a", 0, 0, 0], ["Ir", "3g", 0.5, 0, 0.5], ["Ga", "2c", "1/3", "2/3", 0]]}}, "notes_on_the_results": {"notes": ["The relaxed crystal is itself among the listed phases, one from Alexandria.", "No lower state came from starting with parallel spins."]}, "run_times": {"relaxation_and_ground_state": ["The learned potential PET-MAD, first guess at the structure, which DFT may not use (6 atoms): 11 s on 4 vCPUs (AMD EPYC).", "Our DFT code, r²SCAN single point, 5 runs (6 atoms): from 10 s (324 k-points, spin-polarised, light settings) to 14 s (324 k-points, light settings) on 4 vCPUs, summing to 60 s.", "Our DFT code, r²SCAN relaxation, 2 runs (6 atoms): 6 s (490 k-points, 5 steps) and 20 s (1,053 k-points, 4 steps) on 4 vCPUs (AMD EPYC).", "Our DFT code, r²SCAN single point with band energies (6 atoms, 490 k-points, bands at 185 k-points): 11 s on 4 vCPUs (Intel Xeon 6975P-C).", "Our DFT code, r²SCAN single point with density of states (6 atoms, 200 k-points, 1,600-point k-mesh for the density of states): 11 s on 4 vCPUs (Intel Xeon 6975P-C).", "Our DFT code, r²SCAN+SOC single point with density of states (6 atoms, 200 k-points, 1,600-point k-mesh for the density of states): 22 s on 4 vCPUs (AMD EPYC 9R45).", "Together these used 9.4 vCPU-minutes."]}}